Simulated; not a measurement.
{"material": "A free film of tetragonal (P4₂/nmc) Hf0.5Zr0.5O2 with (101) faces, 6 layers of cations thick, at its crystal's own lattice, bare, doped with 1 × (1 Ti for Hf) in the cell", "series": ["A free film of a compound in the phase tetragonal (P4₂/nmc) with (101) faces, 6 layers of cations thick, at its crystal's own lattice, bare, doped with 1 × (1 Ti for the host's cation) in the cell. What changes is the compound.", "A free film of Hf0.5Zr0.5O2, 6 layers of cations thick, with 4 in each, at its crystal's own lattice, doped with 1 × (1 Ti for Hf) in the cell. What changes is the phase and its face.", "A free film of tetragonal (P4₂/nmc) Hf0.5Zr0.5O2 with (101) faces, 6 layers of cations thick, at its crystal's own lattice, bare, doped with 1 × (a dopant's neutral group) in the cell. What changes is the dopant.", "A free film of tetragonal (P4₂/nmc) Hf0.5Zr0.5O2 with (101) faces, 6 layers of cations thick, at its crystal's own lattice, with both faces ended alike, doped with 1 × (1 Ti for Hf) in the cell. What changes is the ending."], "method": "Plane-wave PAW DFT in VASP 6.6.1, with static nuclei and a 600 eV cutoff, on a neutral periodic film of Zr12Hf11TiO48 with 14 Å of vacuum and a dipole correction. It was cut from the crystal's r²SCAN+rVV10 structure (indexed on a cell of 3.580, 3.580 and 5.181 Å at 90.0°, 90.0° and 90.0°), with a face of 7.159 × 7.243 Å at 60.4°. Hf and Zr fill alternate planes, which cross the film. Energies are on a 1×2 k-mesh that is shifted off Γ. Levels are on a 2×2 one with Γ, which can miss a band's edge, and so are HSE06's energies, as differences from r²SCAN+rVV10's. One-shot HSE06 is HSE06's energy and levels on r²SCAN+rVV10's orbitals, without self-consistency. There is no vibrational energy, substrate or electrode. The cell has 24 cation sites, 4 in each layer, so the dopants aren't dilute. At each depth the learned potential PET-MAD, with an electrostatic term of ours, searched their sites and surroundings, from the undoped film's r²SCAN+rVV10 structure. The dopants stay in the named layers of cations, or for an anion beside them, and anything that only balances their charge may lie about a layer further. The middle is only 2 layers under a face's, so it isn't the bulk. It is both central layers, which dopants may share, so the sign of the vacuum's step there can depend on which the search took. A dopant may also take a Zr's place, and that Zr then takes a nearby Hf's in its layer. r²SCAN+rVV10 relaxed the lowest few, with every atom free and steps from PET-MAD, and the other functionals' values are single points on the lowest that keeps the phase, or failing that the lowest. For the solution energy the undoped film takes up 1 cation of rutile TiO2 and gives off 1 cation of monoclinic HfO2. By our own mark, a doped film keeps its phase if the bonds of the half of its cations that lie furthest from the dopants are, as vectors, within 0.16 Å of the undoped film's on average.", "known_errors": ["r²SCAN+rVV10's segregation energies, against 4 estimated from annealed surfaces (Y in ZrO2 and Al2O3, Ca in MgO and Mg in Al2O3): 143% off on average (our mark is 50%), and 3 are too large in size; 4 of 4 have the right sign. This missed our marks. Their trends across dopants, and the solution energies, are unchecked.", "The crystals' ionisation energies in HSE06, one-shot or self-consistent, against 9 from photoemission on oxides and GaN: 7% off on average (our mark is 10%), and 3 are too large in size; the changes between them are 71% off (mark 50%), and 24 of 27 go the right way. This missed our marks.", "A search with twice the effort, from another seed, found a lower form, by over 0.05 eV a cell, in 3 of 35 of the dopants' depths that keep their phase. The largest gain was 1.05 eV a cell, or 70% of their mean solution energy.", "In PBEsol, Quantum ESPRESSO's energies for each area differ from VASP's by 1.1% on average, in 82 of our bare films.", "On average over the 306 of our bare Hf0.5Zr0.5O2 films that had both, one-shot HSE06 differs from self-consistent HSE06 by 0.2% in the energy for each area, +0.05 eV (+0.6%) in the ionisation energy and +0.13 eV (+2.4%) in the gap.", "A dopant's own empty level may be further off. One-shot gaps are wider than self-consistent ones by 10% in TiO2, 32% in CeO2, and within 5% of them in our other compounds that had both.", "A doped film often has several nearly tied forms, and which is lowest can change the vacuum's step by 1 eV, or as much as its whole size."], "doubts": ["Some of these results are doubtful; see the notes after them."], "thickness_at_the_crystal's_density_nm": 1.77, "segregation_energy_eV_per_Ti": {"about": "The film's energy with the dopants there, over that with them in its middle.", "in the top layer": {"r²SCAN+rVV10": 0.014, "r²SCAN": -0.065, "PBEsol": 0.023, "LDA": 0.186, "one-shot HSE06": -0.153, "methods_agree_on_the_sign": "no"}, "in the second layer": {"r²SCAN+rVV10": -0.062, "r²SCAN": -0.077, "PBEsol": -0.088, "LDA": -0.1, "one-shot HSE06": -0.133, "methods_agree_on_the_sign": "yes"}}, "about_the_edges": "Against the vacuum beside each face. The film's own edges are its last filled and first empty levels, wherever in the film they lie.", "the_undoped_film's_own_edges_eV": {"r²SCAN+rVV10": {"top": {"ionisation_energy": 7.13, "electron_affinity": 2.75}, "bottom": {"ionisation_energy": 7.14, "electron_affinity": 2.77}, "gap": 4.37}, "one-shot HSE06": {"top": {"ionisation_energy": 7.87, "electron_affinity": 2.24}, "bottom": {"ionisation_energy": 7.89, "electron_affinity": 2.26}, "gap": 5.63}}, "about_the_sites": "Coordinations are Hoppe's effective ones, with their weighted bond lengths, and charges are Bader's.", "with_the_dopants": {"in the top layer": {"search": "PET-MAD relaxed 183 starts, of which 10 left the phase, and r²SCAN+rVV10 relaxed 5. Of PET-MAD's starts, 9 came from the forms that like dopants or hosts take. The others ended -0.52 (out of the phase), -0.52 (out of the phase), -0.52 (out of the phase) and +0.00 eV from this one.", "r²SCAN+rVV10_change_in_the_bonds_far_from_them_A": 0.02, "that_change_in_each_layer_from_the_top_A": [0.44, 0.26, 0.11, 0.03, 0.01, 0.02], "solution_energy_eV_per_Ti": {"r²SCAN+rVV10": 0.184, "r²SCAN": 0.093, "PBEsol": 0.157, "LDA": 0.357, "one-shot HSE06": 0.055, "methods_agree_on_the_sign": "yes"}, "change_from_the_undoped_film_in_the_top's_vacuum_over_the_bottom's_eV": {"r²SCAN+rVV10": -0.21, "r²SCAN": -0.2, "PBEsol": -0.2, "LDA": -0.2}, "the_film's_own_edges_eV": {"r²SCAN+rVV10": {"top": {"ionisation_energy": 6.92, "electron_affinity": 3.88}, "bottom": {"ionisation_energy": 7.15, "electron_affinity": 4.11}, "gap": 3.04}, "one-shot HSE06": {"top": {"ionisation_energy": 7.66, "electron_affinity": 2.96}, "bottom": {"ionisation_energy": 7.89, "electron_affinity": 3.19}, "gap": 4.71}}, "r²SCAN+rVV10_sites": [{"what": "Ti", "depth_under_the_top_layer_A": 0.45, "coordination": 4.8, "bond_A": 1.917, "bader_charge_e": 2.3}]}, "in the second layer": {"search": "PET-MAD relaxed 183 starts, of which 0 left the phase, and r²SCAN+rVV10 relaxed 3. Of PET-MAD's starts, 9 came from the forms that like dopants or hosts take. The others ended +0.00 and +0.02 eV from this one.", "r²SCAN+rVV10_change_in_the_bonds_far_from_them_A": 0.02, "that_change_in_each_layer_from_the_top_A": [0.27, 0.18, 0.09, 0.03, 0.01, 0.01], "solution_energy_eV_per_Ti": {"r²SCAN+rVV10": 0.109, "r²SCAN": 0.081, "PBEsol": 0.046, "LDA": 0.071, "one-shot HSE06": 0.075, "methods_agree_on_the_sign": "yes"}, "change_from_the_undoped_film_in_the_top's_vacuum_over_the_bottom's_eV": {"r²SCAN+rVV10": 0.07, "r²SCAN": 0.08, "PBEsol": 0.05, "LDA": 0.05}, "the_film's_own_edges_eV": {"r²SCAN+rVV10": {"top": {"ionisation_energy": 7.16, "electron_affinity": 3.78}, "bottom": {"ionisation_energy": 7.11, "electron_affinity": 3.72}, "gap": 3.39}, "one-shot HSE06": {"top": {"ionisation_energy": 7.9, "electron_affinity": 2.79}, "bottom": {"ionisation_energy": 7.84, "electron_affinity": 2.73}, "gap": 5.11}}, "r²SCAN+rVV10_sites": [{"what": "Ti", "depth_under_the_top_layer_A": 3.0, "coordination": 4.7, "bond_A": 1.927, "bader_charge_e": 2.33}]}, "in the middle": {"search": "PET-MAD relaxed 186 starts, of which 19 left the phase, and r²SCAN+rVV10 relaxed 3. Of PET-MAD's starts, 8 came from the forms that like dopants or hosts take. The others ended +0.00 and +0.03 eV from this one.", "r²SCAN+rVV10_change_in_the_bonds_far_from_them_A": 0.08, "that_change_in_each_layer_from_the_top_A": [0.03, 0.06, 0.12, 0.19, 0.15, 0.16], "solution_energy_eV_per_Ti": {"r²SCAN+rVV10": 0.17, "r²SCAN": 0.158, "PBEsol": 0.134, "LDA": 0.17, "one-shot HSE06": 0.207, "methods_agree_on_the_sign": "yes"}, "change_from_the_undoped_film_in_the_top's_vacuum_over_the_bottom's_eV": {"r²SCAN+rVV10": 0.02, "r²SCAN": 0.02, "PBEsol": 0.02, "LDA": 0.02}, "the_film's_own_edges_eV": {"r²SCAN+rVV10": {"top": {"ionisation_energy": 7.14, "electron_affinity": 3.63}, "bottom": {"ionisation_energy": 7.14, "electron_affinity": 3.63}, "gap": 3.51}, "one-shot HSE06": {"top": {"ionisation_energy": 7.89, "electron_affinity": 2.65}, "bottom": {"ionisation_energy": 7.89, "electron_affinity": 2.66}, "gap": 5.23}}, "r²SCAN+rVV10_sites": [{"what": "Ti", "depth_under_the_top_layer_A": 8.76, "coordination": 4.1, "bond_A": 1.89, "bader_charge_e": 2.31}]}}, "r²SCAN+rVV10_structure_with_the_dopants_in_the_second_layer": {"cell_A": [[7.159, 0.0, 0.0], [3.58, 6.297, 0.0], [0.0, 0.0, 30.4]], "fractional_positions": {"O": "0.5229 0.3198 0.7699; 0.6387 0.7224 0.7645; 0.1116 0.2820 0.7630; 0.1190 0.7519 0.7590; 0.7603 0.9840 0.7187; 0.2898 0.9461 0.7172; 0.7851 0.3817 0.7127; 0.2795 0.4209 0.7007; 0.8785 0.6383 0.6762; 0.4625 0.6183 0.6705; 0.4687 0.0658 0.6625; 0.9789 0.0635 0.6623; 0.1120 0.3108 0.6241; 0.5979 0.2881 0.6237; 0.1423 0.6973 0.6183; 0.6368 0.7294 0.6123; 0.2555 0.9494 0.5770; 0.7952 0.9453 0.5764; 0.8132 0.3778 0.5691; 0.3114 0.3886 0.5638; 0.9450 0.6082 0.5279; 0.4500 0.6133 0.5278; 0.4803 0.0407 0.5195; 0.9780 0.0449 0.5171; 0.1215 0.2697 0.4794; 0.6114 0.2705 0.4792; 0.1501 0.7034 0.4717; 0.6482 0.7096 0.4693; 0.2835 0.9336 0.4315; 0.7866 0.9341 0.4314; 0.8182 0.3683 0.4219; 0.3164 0.3695 0.4211; 0.4568 0.5926 0.3824; 0.9543 0.5929 0.3822; 0.4848 0.0338 0.3748; 0.9835 0.0367 0.3735; 0.6212 0.2591 0.3335; 0.1230 0.2591 0.3335; 0.1531 0.6987 0.3254; 0.6521 0.6992 0.3253; 0.7930 0.9195 0.2873; 0.2917 0.9198 0.2873; 0.8208 0.3615 0.2796; 0.3201 0.3628 0.2791; 0.9585 0.5860 0.2365; 0.4592 0.5860 0.2365; 0.4872 0.0312 0.2303; 0.9865 0.0314 0.2301", "Zr": "0.9405 0.5981 0.7414; 0.4575 0.5919 0.7396; 0.7903 0.9195 0.6453; 0.3071 0.9102 0.6441; 0.1290 0.2471 0.5480; 0.6346 0.2420 0.5474; 0.4665 0.5697 0.4510; 0.9694 0.5681 0.4507; 0.8040 0.8949 0.3550; 0.3049 0.8943 0.3549; 0.1420 0.2181 0.2602; 0.6424 0.2175 0.2601", "Hf": "0.9814 0.0805 0.7341; 0.4328 0.1395 0.7338; 0.7860 0.4295 0.6443; 0.1287 0.7459 0.5480; 0.6321 0.7443 0.5457; 0.4655 0.0727 0.4506; 0.9659 0.0724 0.4501; 0.8019 0.3994 0.3531; 0.3016 0.4002 0.3528; 0.1359 0.7322 0.2575; 0.6359 0.7321 0.2574", "Ti": "0.3022 0.4136 0.6386"}}, "notes_on_the_results": {"doubts": ["The film with the dopants in the top layer is only metastable. Another, in which the bonds far from them change by 0.47 Å, lies 0.52 eV a cell lower in r²SCAN+rVV10. No barrier towards the lower film was calculated, so this one may only rest on a shoulder on the way there.", "The undoped film may have such a lower form too, whether or not its own record has found one, so this doesn't show that the dopants cause it."]}, "run_times": ["a crystal's r²SCAN+rVV10 relaxation in VASP, with steps from PET-MAD, 2 runs (12 atoms): 246 to 473 s each on 16 vCPUs (AMD EPYC).", "a search of the faces with the learned potential PET-MAD, 2 runs (72 atoms): 333 to 535 s each on 16 vCPUs (AMD EPYC).", "a film's r²SCAN+rVV10 relaxation in VASP, with steps from PET-MAD, 17 runs (72 atoms): 941 to 2,565 s each on 16 vCPUs (AMD EPYC, Intel Xeon).", "a search of the dopants' sites with the learned potential PET-MAD, 6 runs (72 atoms): 171 to 452 s each on 32 vCPUs (AMD EPYC, Intel Xeon).", "a search of the dopants' sites with the learned potential PET-MAD, 6 runs (72 atoms): 91 to 211 s each on 8 vCPUs (AMD EPYC, Intel Xeon).", "a film's single points in VASP, in r²SCAN+rVV10, r²SCAN, PBEsol and the LDA, with Bader's charges by critic2, 4 runs (72 atoms): 1,402 to 2,136 s each on 16 vCPUs (AMD EPYC, Intel Xeon).", "a film's one-shot HSE06 single point in VASP, after one in r²SCAN+rVV10, 4 runs (72 atoms): 1,223 to 1,639 s each on 32 vCPUs (AMD EPYC, Intel Xeon).", "a crystal's single points in VASP, in r²SCAN+rVV10, r²SCAN, PBEsol and the LDA, with Bader's charges by critic2, 2 runs (6 to 12 atoms): 170 to 261 s each on 8 vCPUs (AMD EPYC).", "a crystal's one-shot HSE06 single point in VASP, after one in r²SCAN+rVV10, 3 runs (6 to 12 atoms): 135 to 313 s each on 8 vCPUs (AMD EPYC).", "a crystal's r²SCAN+rVV10 relaxation in VASP, with steps from PET-MAD (6 atoms): 218 s on 8 vCPUs (AMD EPYC).", "a crystal's single points in VASP, in r²SCAN+rVV10, r²SCAN, PBEsol and the LDA, with Bader's charges by critic2 (12 atoms): 176 s on 16 vCPUs (AMD EPYC)."]}